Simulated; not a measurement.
{"formula": "La5CoIrAu2", "space_group": "Cmc2_1", "property": "relaxed structure and formation energy", "method": {"name": "r²SCAN", "program": "dft", "known_error": "On alloys and other crystals with few anions or none in our tests, it missed measured formation enthalpies by 0.05 eV per atom and volumes by 1.5% on average. Its competing phases and elements may have used any of our builds. Put on one zero, their energies agreed within 0.13 meV per atom in nine of ten, but about one magnetic run in fifty ended in another state."}, "notes": ["DFT took every step of the relaxation. No distortion of lower symmetry was looked for, except any that an order of spins or orbitals brings, so the crystal may be unstable against one.", "The values with spin–orbit coupling rest on a further run, with no atom moved. All the others leave it out.", "The hull is built from a list of measured and predicted phases of these elements, in the same method. Most of those were relaxed by a learned potential and then loosely by DFT, which in a few left the potential's cell as it was.", "In our tests the cohesive energies of 22 transition metals missed by 0.4 eV per atom on average, and a compound carries its elements' errors in proportion.", "The states at the Fermi level are averaged over about 0.1 eV.", "A label such as La1 counts that element's sites, in the structure's order.", "The formation energy is relative to double hcp La, ferromagnetic fcc Co (lower in r²SCAN than its usual form), fcc Ir and fcc Au.", "Our list of phases has no other structure of this formula, so none was compared.", "r²SCAN puts the magnetic metals Cr, Fe and Co too low in energy beside many of their compounds, so one that has been made can seem unstable, most of all where that element is among its competing phases. In our tests, the formation energies of CoSb, Co₂P, Zr₂Co, HfCo₂, FeGe, FeSi and Cr₃Si lay about 0.1 to 0.2 eV per atom above measured ones, but those of Pt's alloys with Cr or Fe (CrPt₃, FePt, FePt₃ and Fe₃Pt) lay about as far below."], "structure": {"cell": {"a": 4.465, "b": 17.721, "c": 12.513}, "sites": [["La", "4a", 0, 0.0023, 0], ["La", "4a", 0, 0.1477, 0.2622], ["La", "4a", 0, 0.1943, 0.6238], ["La", "4a", 0, 0.2059, 0.921], ["La", "4a", 0, 0.4707, 0.2515], ["Co", "4a", 0, 0.0775, 0.7777], ["Ir", "4a", 0, 0.3037, 0.2738], ["Au", "4a", 0, 0.3772, 0.5788], ["Au", "4a", 0, 0.3863, 0.9493]], "relaxed_in": "r²SCAN", "before_relaxation": {"source": "a calculated one from the Alexandria database", "space_group": "Cmc2_1", "cell": {"a": 4.815, "b": 17.53, "c": 11.528}, "sites": [["La", "4a", 0, 0.0035, 0], ["La", "4a", 0, 0.1455, 0.2586], ["La", "4a", 0, 0.1949, 0.6142], ["La", "4a", 0, 0.2065, 0.9213], ["La", "4a", 0, 0.4696, 0.2489], ["Co", "4a", 0, 0.068, 0.7706], ["Ir", "4a", 0, 0.3006, 0.269], ["Au", "4a", 0, 0.3798, 0.5639], ["Au", "4a", 0, 0.3889, 0.9519]]}}, "values": {"formation_energy_eV_per_atom": -0.568, "energy_above_hull_meV_per_atom": 95, "cohesive_energy_eV_per_atom": 4.83, "band_gap_eV": 0.0, "states_at_fermi_level_per_eV_per_atom": 0.78, "unenhanced_sommerfeld_coefficient_mJ_per_K2_per_mol_of_atoms": 1.83, "density_g_per_cm3": 8.99, "volume_Å3_per_atom": 27.5, "magnetic_order": "none", "formation_energy_with_spin_orbit_eV_per_atom": -0.571, "band_gap_with_spin_orbit_eV": 0.0, "states_at_fermi_level_with_spin_orbit_per_eV_per_atom": 0.78, "dimensions_of_bonding": 3, "is_polar": true, "nearest_neighbours_Å": {"La–Co": 2.41, "La–Ir": 2.77, "La–Au": 3.1}, "neighbours": {"La1": "2 Co at 3.08 and 3.75 Å, 4 Au (2 at 3.10 and 2 at 3.24 Å) and 7 La at 3.74 to 3.99 Å", "La2": "1 Ir at 2.77 Å, 4 Au (2 at 3.23 and 2 at 3.29 Å), 7 La at 3.85 to 3.99 Å and 1 Co at 4.00 Å", "La3": "1 Co at 2.83 Å, 2 Ir at 2.92 Å, 3 Au (1 at 3.29 and 2 at 3.43 Å) and 8 La at 3.72 to 4.01 Å", "La4": "1 Co at 2.90 Å, 2 Ir at 2.90 Å, 3 Au (1 at 3.22 and 2 at 3.32 Å) and 6 La at 3.72 to 3.96 Å", "La5": "2 Co at 2.41 Å (135° apart), 1 Ir at 2.97 Å, 2 Au at 3.46 and 3.54 Å and 8 La at 3.85 to 4.01 Å", "Co": "6 La (2 at 2.41, 3 at 2.83 to 3.08 and 1 at 3.75 Å, the nearest two 135° apart) and 2 Ir at 3.07 Å", "Ir": "6 La at 2.77 to 2.97 Å and 2 Co at 3.07 Å", "Au1 and Au2": "8 La at 3.10 to 3.54 Å"}, "lowest_mixture_of_other_formulas": [{"formula": "La5IrAu2", "space_group": "Pnma", "share_of_atoms": 0.889, "formation_energy_eV_per_atom": -0.747, "structure_is_by_analogy": true}, {"formula": "Co", "share_of_atoms": 0.111}], "energy_above_that_mixture_meV_per_atom": 95}, "notes_on_the_results": {"notes": ["No lower state came from starting with parallel or opposed spins."]}, "run_times": {"relaxation_and_ground_state": ["The learned potential PET-OMat, first guess at the structure, which DFT may not use (18 atoms): 9 s on 4 vCPUs (Intel Xeon).", "r²SCAN single point, 4 runs (18 atoms): from 97 s (80 k-points, light settings) to 2.1 min (24 k-points, spin-polarised) on 4 vCPUs (Intel Xeon), summing to 7.2 min.", "r²SCAN single point, 24 runs (18 atoms): from 27 s (180 k-points) to 94 s (80 k-points, spin-polarised, light settings) on 16 vCPUs, summing to 25 min.", "r²SCAN relaxation, 5 runs (18 atoms): from 22 s (48 k-points, 2 steps) to 3.6 min (96 k-points, 12 steps) on 16 vCPUs, summing to 7.0 min.", "r²SCAN single point with band energies (18 atoms, 120 k-points, bands at 99 k-points): 2.0 min on 16 vCPUs (Intel Xeon).", "r²SCAN single point with density of states (18 atoms, 60 k-points, 480-point k-mesh for the density of states): 94 s on 16 vCPUs (Intel Xeon).", "r²SCAN+SOC single point with density of states (18 atoms, 60 k-points, 480-point k-mesh for the density of states): 6.7 min on 16 vCPUs (Intel Xeon).", "Together these used 12 vCPU-hours."]}}